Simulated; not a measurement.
{"formula": "Pd20Te7", "space_group": "R-3", "property": "relaxed structure and formation energy", "method": {"name": "r²SCAN", "program": "our DFT code", "known_error": "On compounds other than oxides and halides in our tests, it missed measured formation enthalpies by 0.06 eV per atom and volumes by 1.6% on average. Its competing phases and elements may have used one too. Put on one zero, their energies agreed within 0.13 meV per atom in nine of ten, but about one magnetic run in fifty ended in another state."}, "notes": ["A learned potential took the relaxation's first steps, and DFT finished it. No distortion of lower symmetry was looked for, except any that an order of spins or orbitals brings, so the crystal may be unstable against one.", "The values with spin–orbit coupling rest on a further run, with no atom moved. All the others leave it out. In our tests on six compounds, our DFT code and VASP differed by 0.01 eV per atom on average in the coupling's effect on the formation energy.", "The hull is built from a list of measured and predicted phases of these elements, in the same method. Most of those were relaxed by a learned potential and then loosely by DFT, which in a few left the potential's cell as it was.", "In our tests the cohesive energies of 22 transition metals missed by 0.4 eV per atom on average, and a compound carries its elements' errors in proportion.", "The states at the Fermi level are averaged over about 0.1 eV.", "A label such as Pd1 counts that element's sites, in the structure's order.", "The formation energy is relative to fcc Pd (ferromagnetic in r²SCAN, unlike the real metal; the moments lower that metal by about 10 meV per Pd atom) and trigonal Te.", "Our list of phases has no other structure of this formula, so none was compared."], "values": {"formation_energy_eV_per_atom": -0.284, "energy_above_hull_meV_per_atom": 0, "cohesive_energy_eV_per_atom": 3.91, "band_gap_eV": 0.0, "states_at_fermi_level_per_eV_per_atom": 0.47, "unenhanced_sommerfeld_coefficient_mJ_per_K2_per_mol_of_atoms": 1.11, "density_g_per_cm3": 10.8, "volume_Å3_per_atom": 17.21, "magnetic_order": "none", "formation_energy_with_spin_orbit_eV_per_atom": -0.271, "band_gap_with_spin_orbit_eV": 0.0, "states_at_fermi_level_with_spin_orbit_per_eV_per_atom": 0.47, "dimensions_of_bonding": 3, "is_polar": false, "nearest_neighbours_Å": {"Pd–Te": 2.64}, "neighbours": {"Pd1": "3 Te at 2.69 Å and 7 Pd (1 at 2.73, 3 at 2.86 and 3 at 2.92 Å)", "Pd2": "4 Te (3 at 2.64 to 2.80 and 1 at 3.39 Å) and 8 Pd at 2.80 to 3.31 Å", "Pd3": "3 Te (1 at 2.68, 1 at 2.77 and 1 at 2.85 Å) and 9 Pd at 2.82 to 3.27 Å [1 more Te at 3.58 Å]", "Pd4": "4 Te at 2.67 to 2.97 Å and 9 Pd at 2.80 to 3.25 Å [PdTe₄ tetrahedron, uneven bonds, angles 99 to 120°]", "Te1": "12 Pd (6 at 2.77 and 6 at 2.97 Å) [TePd₁₂ icosahedron]", "Te2": "10 Pd (9 at 2.64 to 2.85 and 1 at 3.39 Å)"}, "lowest_mixture_of_other_formulas": [{"formula": "Pd5Te", "space_group": "C2/m", "share_of_atoms": 0.603, "formation_energy_eV_per_atom": -0.208, "structure_is_by_analogy": true}, {"formula": "Pd3Te2", "space_group": "R32", "share_of_atoms": 0.397, "formation_energy_eV_per_atom": -0.398, "structure_is_from": "OQMD"}], "energy_above_that_mixture_meV_per_atom": 0}, "structure": {"cell": {"a": 11.962, "c": 11.25}, "sites": [["Pd", "6c", 0, 0, 0.3787], ["Pd", "18f", -0.0037, 0.2263, 0.4543], ["Pd", "18f", 0.0342, 0.1719, 0.1803], ["Pd", "18f", 0.0543, 0.263, 0.9333], ["Te", "3a", 0, 0, 0], ["Te", "18f", 0.0335, 0.2315, 0.6858]], "relaxed_in": "r²SCAN", "before_relaxation": {"source": "a calculated one from the Materials Project", "space_group": "R-3", "cell": {"a": 11.95, "c": 11.281}, "sites": [["Pd", "6c", 0, 0, 0.3803], ["Pd", "18f", 0.0026, 0.2314, 0.4547], ["Pd", "18f", 0.0332, 0.1752, 0.187], ["Pd", "18f", 0.0499, 0.2556, 0.9383], ["Te", "3a", 0, 0, 0], ["Te", "18f", 0.0368, 0.2318, 0.686]]}}, "notes_on_the_results": {"notes": ["Through its 3 to 4 Te, each Pd shares edges with 6 to 7 Pd, and corners with 15 to 24 Pd (Pd–Te–Pd 62 to 180°).", "No lower state came from starting with parallel spins."]}, "run_times": {"relaxation_and_ground_state": ["Our DFT code, r²SCAN single point, 3 runs (27 atoms): from 23 s (3×3×3 k-mesh, spin-polarised) to 47 s (100 k-points, spin-polarised, light settings) on 4 vCPUs, summing to 1.9 min.", "Our DFT code, r²SCAN single point, 2 runs (27 atoms): 3 s (250 k-points) and 3 s (100 k-points, spin-polarised, light settings) on one H100 GPU.", "Our DFT code, r²SCAN relaxation (27 atoms, 100 k-points, 8 steps): 5 s on one H100 GPU.", "Our DFT code, r²SCAN single point with band energies (27 atoms, 5×5×5 k-mesh, bands at 108 k-points): 4 s on one H100 GPU.", "Our DFT code, r²SCAN single point with density of states (27 atoms, 54 k-points, 432-point k-mesh for the density of states): 26 s on 16 vCPUs (Intel Xeon 6975P-C).", "Our DFT code, r²SCAN+SOC single point with density of states (27 atoms, 54 k-points, 432-point k-mesh for the density of states): 97 s on 16 vCPUs (AMD EPYC).", "Together these used 40 vCPU-minutes and 15 s of an H100."]}}